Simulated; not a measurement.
{"formula": "Fe3CoNi2", "space_group": "Cmmm", "property": "plasma frequency and Fermi velocity", "method": {"name": "r²SCAN", "program": "The DFT code and BoltzTraP2 26.3.1", "known_error": "In our tests on 28 metals, its plasma frequencies missed the measured ones by 13% in the median and were mostly too high, most of all in the magnets Fe and FeSn, at 1.7 and 2.6 times the measured."}, "notes": ["BoltzTraP2 interpolated the bands from 12600 irreducible k-points. The sums over the Fermi surface are at 300 K, without spin–orbit coupling. The plasma frequency is Drude's, unscreened. All electrons are taken to have one mean free path λ, which isn't calculated. Correlations that make electrons heavier are left out.", "These are the figures of the magnetic order that is given, and can change much with that order.", "The remaining notes are on the crystal's structure and ground state.", "r²SCAN puts the magnetic metals Cr, Fe and Co too low in energy beside many of their compounds, so one that has been made can seem unstable, most of all where that element is among its competing phases.", "r²SCAN can give a metal moments that are too large, or that the real one lacks, and can choose the wrong order."], "values": {"plasma_frequency_eV": 6.33, "rms_fermi_velocity_1e5_m_per_s": 5.02, "resistivity_times_mean_free_path_1e-16_ohm_m2": 9.17, "lowest_plasma_frequency_eV": 6.24, "highest_plasma_frequency_eV": 6.48, "resistivity_times_mean_free_path_along_best_axis_1e-16_ohm_m2": 8.34, "resistivity_times_mean_free_path_along_worst_axis_1e-16_ohm_m2": 10.3, "spin_polarisation_of_current_percent": 77}, "structure": {"cell": {"a": 3.74, "b": 11.223, "c": 6.499}, "sites": [["Fe", "4k", 0, 0, 0.2483], ["Fe", "8n", 0, 0.3323, 0.2433], ["Co", "4i", 0, 0.1636, 0], ["Ni", "2b", 0.5, 0, 0], ["Ni", "2c", 0.5, 0, 0.5], ["Ni", "4j", 0, 0.1676, 0.5]], "relaxed_in": "r²SCAN", "starting_structure": "a calculated one from the Alexandria database"}, "ground_state": {"method": "r²SCAN", "program": "dft", "energy_above_hull_meV_per_atom": 78, "magnetic_order": "ferromagnetic"}, "notes_on_the_results": {"notes": ["The plasma frequency is 6.48 eV along a, 6.27 along c and 6.24 along b, with a root mean square of 6.33.", "The resistivity times λ is 8.34 × 10⁻¹⁶ Ω m² along a, 9.10 along b and 10.3 along c, with a harmonic mean of 9.17.", "The mean plasma frequency is 5.95 eV for the majority spin and 2.17 eV for the minority spin, which add in squares. In these sums the two spins have 0.13 and 0.56 states per eV and atom, with root-mean-square velocities of 10.8 and 1.91 × 10⁵ m/s. With one relaxation time, the current's spin polarisation is 77%, in favour of the majority spin."]}, "run_times": {"this_property": ["r²SCAN single point with band energies, 77 runs (12 atoms, 750 k-points, spin-polarised): from 32 s (bands at 308 k-points) to 1.9 min (bands at 307 k-points) on 16 vCPUs, summing to 78 min.", "BoltzTraP2, band interpolation and Boltzmann transport, 4 runs (12 atoms): from 36 s (20 bands, 258 irreducible k-points) to 69 s (22 bands, 1,777 irreducible k-points) on 4 vCPUs (AMD EPYC), summing to 3.4 min.", "BoltzTraP2, band interpolation and Boltzmann transport, 2 runs (12 atoms, 22 bands): 1.9 min (4,570 irreducible k-points) and 12 min (12,600 irreducible k-points) on 32 vCPUs.", "Together these used 28 vCPU-hours."]}}